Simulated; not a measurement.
{"formula": "Ti4NiRh", "space_group": "P4/mmm", "property": "optical response and colour of a metal", "method": {"name": "r²SCAN", "program": "dft", "known_error": "In our tests on 21 metals, its reflectance near 633 nm missed the measured one by 4 percentage points in the median, but by 19 to 28 in copper, TiN and AuAl₂, and in an earlier test by 38 in VN."}, "notes": ["The spectrum is that of independent particles, without local fields or spin–orbit coupling. The free electrons' damping isn't calculated, but taken as 0.1 eV. The transitions between bands are smeared by 0.1 eV, and their lifetimes, which would smooth peaks and dips, are left out.", "A reflectance is a flat surface's at normal incidence, and the colour is that of its mirror reflection in daylight. They and ε are means over polarisations. The film is free-standing and has that mean ε, and the sunlight is AM1.5G. The sphere is far smaller than the wavelength, and a value for a range is a mean over photon energy. The dip is the lowest clear local minimum from 390 to 750 nm, and its place is only rough.", "The lowest plasmon is taken as the first energy at which ε₁ rises through zero with an ε₂ under 2, or under 5 if that zero is sharp. The strongest peak of energy loss can lie far higher. Over 8 eV ε₁ often grazes zero, so the plasmon can be many eV wide, and another zero could have counted. Its energy hasn't been tested against measurement."], "structure": {"cell": {"a": 3.03, "c": 9.701}, "sites": [["Ti", "2g", 0, 0, 0.3355], ["Ti", "2h", 0.5, 0.5, 0.1543], ["Ni", "1a", 0, 0, 0], ["Rh", "1d", 0.5, 0.5, 0.5]], "relaxed_in": "r²SCAN", "starting_structure": "a calculated one from the Open Quantum Materials Database"}, "values": {"unscreened_plasma_energy_of_free_electrons_eV": 3.87, "least_unscreened_plasma_energy_over_polarisations_eV": 2.94, "polarisation_of_plasmon_and_onset": "across c", "lowest_plasmon_eV": 11.6, "interband_onset_eV": null, "reflectance_percent": {"450 nm": 52, "550 nm": 62, "633 nm": 59, "650 nm": 59}, "permittivity_at_633_nm": {"ε1": 1.7, "ε2": 30}, "dip_in_reflectance": {"wavelength_nm": 420, "reflectance_percent": 48}, "interband_ε2": {"0.5 eV": 54, "0.75 eV": 55, "1 eV": 39, "1.25 eV": 36, "1.5 eV": 35, "2 eV": 31, "3 eV": 15, "5 eV": 10}, "colour_CIELAB": {"L*": 82, "a*": -3, "b*": 8, "C*": 8}, "sunlight_absorbed_by_an_opaque_piece_percent": 39, "daylight_through_a_10_nm_film_percent": 17, "width_of_hyperbolic_range_eV": 0.0, "absorption_of_a_small_sphere_in_water_um2_per_um3": {"400 to 700 nm": 13, "700 to 1350 nm": 4.0}, "mean_interband_ε2_from_800_to_2500_nm": 43}, "ground_state": {"method": "r²SCAN", "program": "dft", "energy_above_hull_meV_per_atom": 7, "magnetic_order": "none"}, "notes_on_the_results": {"notes": ["The free electrons' plasma energy is 3.87 eV (4.3 across c and 2.9 along c). The plasmon is given for light polarised across c, where the crystal conducts best. That polarisation's ε₁ first rises through zero at 0.99 eV, but with an ε₂ of 39 that is too damped to count as a plasmon. The lowest zero that is sharp, or has little loss, is the plasmon at 11.60 eV.", "Up to 8 eV, the mean ε₂ of the transitions between bands has a local peak of 19 at 3.9 eV. For light polarised across c, the ε₂ of the transitions between bands is already over 1 at 0.3 eV, the lowest energy that is looked at, so no onset is given. A clear window, in which it stays under 1 just above the plasmon, is looked for only where the plasmon lies under 5 eV.", "The absorption of a small sphere of it in water has no strong, clear peak between 0.5 and 5 eV, but rises to 46 μm² per μm³ by 5 eV. The sphere's plasmon needs ε₁ near −3.5 and a small ε₂.", "From 2.68 eV to 3.18 eV, ε₁ is negative for one polarisation and positive for another, and that is the widest of several such stretches. But to count as hyperbolic it has to be larger in size than ε₂ in both, and no such range is 0.05 eV wide. Within that stretch it comes nearest at 2.83 eV, where ε is −2.4 + 15i across c and 2.2 + 14i along c."]}, "run_times": {"this_property": ["r²SCAN single point with independent-particle optics (6 atoms, 600 k-points, 58 empty bands, k·p interpolation between the k-points): 11 min on 4 vCPUs (AMD EPYC)."]}}